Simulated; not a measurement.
{"formula": "K4TeO5", "space_group": "I4", "property": "Bader charges", "method": {"name": "r²SCAN, with Bader's analysis of the density", "program": "our DFT code", "known_error": "In our tests on over 100 crystals, our DFT code's and VASP's mean charges of an element differed by 0.01 e in the median, and by about 0.3 e at most, in perchlorates, where our DFT code's match a calculation with all the electrons."}, "notes": ["A Bader charge is not an oxidation state: in a salt it's usually smaller, and in an alloy it also counts how the atoms share the space.", "Our own script averages the atoms' charges, and gives any maximum of the density on a bond between two like atoms of a non-metal or metalloid to those atoms.", "The values leave out spin–orbit coupling.", "The remaining notes are on the crystal's structure and ground state.", "The gap in r²SCAN is typically 20 to 30% too narrow, by our tests."], "values": {"mean_charges_e": {"K": 0.84, "Te": 3.16, "O": -1.3}, "mean_basin_volumes_Å3": {"K": 20.0, "Te": 11.4, "O": 17.5}}, "structure": {"cell": {"a": 7.995, "c": 5.589}, "sites": [["K", "8c", 0.0902, 0.2994, 0], ["Te", "2a", 0, 0, 0.4638], ["O", "2a", 0, 0, 0.1313], ["O", "8c", 0.0745, 0.2243, 0.5245]], "relaxed_in": "r²SCAN", "starting_structure": "a calculated one from the Open Quantum Materials Database"}, "ground_state": {"method": "r²SCAN", "program": "our DFT code", "energy_above_hull_meV_per_atom": 0, "magnetic_order": "none"}, "run_times": {"this_property": ["Our DFT code, r²SCAN single point with Bader charges (10 atoms, 256 k-points): 24 s on 4 vCPUs (Intel Xeon)."]}}